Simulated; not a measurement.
{"formula": "Zr4GaC2Sb", "space_group": "P-6m2", "property": "plasma frequency and Fermi velocity", "method": {"name": "r²SCAN", "program": "The DFT code and BoltzTraP2 26.3.1", "known_error": "In our tests on 28 metals, its plasma frequencies missed the measured ones by 13% in the median and were mostly too high, most of all in the magnets Fe and FeSn, at 1.7 and 2.6 times the measured."}, "notes": ["BoltzTraP2 interpolated the bands from 1897 irreducible k-points. The sums over the Fermi surface are at 300 K, without spin–orbit coupling. The plasma frequency is Drude's, unscreened. All electrons are taken to have one mean free path λ, which isn't calculated. Correlations that make electrons heavier are left out."], "values": {"plasma_frequency_eV": 4.11, "rms_fermi_velocity_1e5_m_per_s": 5.46, "resistivity_times_mean_free_path_1e-16_ohm_m2": 16.4, "lowest_plasma_frequency_eV": 2.37, "highest_plasma_frequency_eV": 4.75, "resistivity_times_mean_free_path_along_best_axis_1e-16_ohm_m2": 12.6, "resistivity_times_mean_free_path_along_worst_axis_1e-16_ohm_m2": 43.1}, "structure": {"cell": {"a": 3.382, "c": 14.121}, "sites": [["Zr", "2g", 0, 0, 0.3354], ["Zr", "2h", "1/3", "2/3", 0.1588], ["Ga", "1a", 0, 0, 0], ["C", "2i", "2/3", "1/3", 0.2471], ["Sb", "1d", "1/3", "2/3", 0.5]], "relaxed_in": "r²SCAN", "starting_structure": "a calculated one from the Open Quantum Materials Database"}, "ground_state": {"method": "r²SCAN", "program": "dft", "energy_above_hull_meV_per_atom": 50, "magnetic_order": "none"}, "notes_on_the_results": {"notes": ["The plasma frequency is 4.75 eV in the ab plane and 2.37 along c, with a root mean square of 4.11. On their own k-mesh, these sums have 0.38 states per eV and atom at the Fermi level.", "The resistivity times λ is 12.6 × 10⁻¹⁶ Ω m² in the ab plane and 43.1 along c, with a harmonic mean of 16.4."]}, "run_times": {"this_property": ["r²SCAN single point with band energies, 2 runs (8 atoms, 432 k-points): 18 s (bands at 72 k-points) and 22 s (bands at 120 k-points) on 4 vCPUs (AMD EPYC).", "r²SCAN single point with band energies, 7 runs (8 atoms, 432 k-points): from 9 s (bands at 300 k-points) to 37 s (bands at 1,897 k-points) on 16 vCPUs (AMD EPYC), summing to 2.3 min.", "BoltzTraP2, band interpolation and Boltzmann transport, 5 runs (8 atoms, 7 bands): from 4 s (300 irreducible k-points) to 32 s (1,897 irreducible k-points) on 4 vCPUs (AMD EPYC), summing to 59 s.", "Together these used 44 vCPU-minutes."]}}